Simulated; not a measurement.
{"series": "Crystals of M(C11H24N3)(C5H5)2 (C11H24N3 is CC(C)[N-]C(=NC(C)(C)C)NC(C)C; C5H5 is c1cc[cH-]c1)", "what_changes": "the metal M, or the crystal's form", "about": "These values are gathered from the members' own records, and the series may have further members that aren't given here. A pair of members is compared in the methods that have both. The methods disagree on it if two put it in opposite orders, each by more than any stated margin, and it's otherwise too close to tell if one is within that margin. Signs are counted likewise. A percentage is null where the mean size is within the margin. Agreement between methods doesn't show that they're right.", "quantities": [{"quantity": "the static energy of sublimation, in kJ/mol", "methods_and_checks": ["Plane-wave PAW DFT in VASP 6.6.1, at 520 eV, without spin–orbit coupling. rev-vdW-DF2 relaxed the crystal, with its cell and in its starting symmetry unless a mode at Γ proved clearly unstable, and the free molecule. r²SCAN-D4, r²SCAN+rVV10 and, in all but the dearest crystals, PBE0-D4 are single points on those structures. The compound is taken to stay this crystal and to evaporate whole: melting, other crystal forms, the loss of a ligand and decomposition weren't calculated, so a value doesn't show that it can be sublimed. In a check against measurements, rev-vdW-DF2 met our marks for enthalpies and temperatures, but missed our mark for changes between like compounds. They're mostly halides, carbonyls, cyclopentadienyls and β-diketonates, with no amide or alkoxide. Some vibrations, single points and gases' shapes were redone after its first scores. On 69 measured crystals the enthalpy's mean error was 13% in rev-vdW-DF2, 13% in r²SCAN-D4, 19% in r²SCAN+rVV10 and 11% in PBE0-D4, with biases of +8%, +3%, +17% and +3%. Part of that is the measurements', as two of one compound differ by 13% on average, in the 39 that have several. In rev-vdW-DF2 the change between 92 like pairs was off by 14 kJ/mol (81% of its mean size), with the right sign in 40 of the 53 changes of 10 kJ/mol or more. On 29, the kelvins at which a measured pressure is reached were off by 8%, 12%, 8% and 12%, in that order of methods, and the pressures by a mean 1.0, 1.6, 1.0 and 1.7 powers of ten. For the 16 metal-organics, hypothetical packings included, log10 of the calculated pressure over the measured one averaged +1.2, +1.9, +0.1 and +2.4, and 9 M(acac)3's entropies of sublimation were 12 to 20% too high, which r²SCAN+rVV10's high enthalpies offset. Hypothetical packings were off by 24% in 25 enthalpies and 15% in 6 temperatures, in rev-vdW-DF2. The worst temperature, ZrBr4's, was off by -44%."], "members": [{"member": "Y(C11H24N3)(C5H5)2 in Pbca, hypothetical, packed as its analogue in COD 4063069", "rev-vdW-DF2": 138.0, "r²SCAN-D4": 119.7, "r²SCAN+rVV10": 141.8, "PBE0-D4": 114.7}, {"member": "Dy(C11H24N3)(C5H5)2 in Pbca, COD 4063070", "rev-vdW-DF2": 139.0, "r²SCAN-D4": 121.0, "r²SCAN+rVV10": 143.2, "PBE0-D4": 116.2}, {"member": "Er(C11H24N3)(C5H5)2 in Pbca, COD 4063069", "rev-vdW-DF2": 139.1, "r²SCAN-D4": 120.1, "r²SCAN+rVV10": 143.1, "PBE0-D4": 114.8}, {"member": "Yb(C11H24N3)(C5H5)2 in Pbca, COD 4063068", "rev-vdW-DF2": 139.2, "r²SCAN-D4": 120.9, "r²SCAN+rVV10": 143.4, "PBE0-D4": 115.8}, {"member": "Lu(C11H24N3)(C5H5)2 in Pbca, hypothetical, packed as its analogue in COD 4063068", "rev-vdW-DF2": 139.3, "r²SCAN-D4": 120.1, "r²SCAN+rVV10": 143.5, "PBE0-D4": 114.6}], "agreement": {"margin": 2.0, "all methods": {"on_each_member's_sign": {"agree": 5, "disagree": 0}, "on_each_pair's_order": {"agree": 0, "disagree": 0, "too_close_to_tell": 10}}, "r²SCAN-D4 against rev-vdW-DF2": {"on_each_member's_sign": {"agree": 5, "disagree": 0}, "on_each_pair's_order": {"agree": 0, "disagree": 0, "too_close_to_tell": 10}, "mean_difference": -18.6, "mean_absolute_difference_as_percent_of_the_mean_size": 13.4, "mean_absolute_difference_in_changes_between_members_as_percent_of_their_mean_size": null}, "r²SCAN+rVV10 against rev-vdW-DF2": {"on_each_member's_sign": {"agree": 5, "disagree": 0}, "on_each_pair's_order": {"agree": 0, "disagree": 0, "too_close_to_tell": 10}, "mean_difference": 4.08, "mean_absolute_difference_as_percent_of_the_mean_size": 2.9, "mean_absolute_difference_in_changes_between_members_as_percent_of_their_mean_size": null}, "PBE0-D4 against rev-vdW-DF2": {"on_each_member's_sign": {"agree": 5, "disagree": 0}, "on_each_pair's_order": {"agree": 0, "disagree": 0, "too_close_to_tell": 10}, "mean_difference": -23.7, "mean_absolute_difference_as_percent_of_the_mean_size": 17.1, "mean_absolute_difference_in_changes_between_members_as_percent_of_their_mean_size": null}}}]}